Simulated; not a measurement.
{"formula": "Zr5Pd9P7", "space_group": "Amm2", "property": "surface energy and work function", "of": {"face": "(0 1 0)", "terminations": ["Pd, with P at 0.12 Å beneath it as cut", "Zr, with P at 0.54 Å beneath it as cut"]}, "method": {"name": "r²SCAN on a slab", "program": "dft", "known_error": "In our r²SCAN tests, work functions were 0.2 eV too low on average and up to 0.7 (37 faces of 16 crystals), and five elements' mean surface energies within 21% of measurement; compounds' are untested."}, "notes": ["The surface stress is rough: in our test on one face of a metal, it went from 0.8 to 1.9 N/m with the mesh and the thickness.", "The cut breaks 16.0 Zr–Pd (2.90 to 3.21 Å), 8.0 Pd–P (2.43 to 2.45 Å), 8.0 Pd–Pd (2.94 Å) and 8.0 Zr–P (2.75 Å) bonds per nm², besides 8.0 Pd–P (3.20 Å) contacts, for the two new faces together.", "The slab's two sides differ, so its energy and stress are their means, and any pair of numbers is in the order of the terminations.", "The slab is bare and stoichiometric. A learned potential (PET-OMat) chose its cut and starting positions, from which r²SCAN relaxed it, with its middle held. A reconstruction may have been missed, and no other thickness was tried."], "structure": {"cell": {"a": 3.829, "b": 26.478, "c": 6.519}, "sites": [["Zr", "2a", 0, 0, 0], ["Zr", "4d", 0, 0.0888, 0.384], ["Zr", "4e", 0.5, 0.2287, 0.7895], ["Pd", "2b", 0.5, 0, 0.3557], ["Pd", "4d", 0, 0.1393, 0.8316], ["Pd", "4d", 0, 0.1968, 0.459], ["Pd", "4e", 0.5, 0.0586, 0.7331], ["Pd", "4e", 0.5, 0.1581, 0.1754], ["P", "2a", 0, 0, 0.6012], ["P", "4d", 0, 0.214, 0.0758], ["P", "4e", 0.5, 0.0682, 0.0986], ["P", "4e", 0.5, 0.144, 0.5872]], "relaxed_in": "r²SCAN", "starting_structure": "a measured one from the Crystallography Open Database", "slab": {"atoms": 21, "thickness_A": 13.2, "surface_cell": {"a": 3.83, "b": 6.52, "gamma": 90.0}}}, "values": {"mean_surface_energy_J_per_m2": 1.64, "work_function_eV": [4.98, 3.42], "mean_tensile_surface_stress_averaged_over_directions_N_per_m": 1.3, "outer_atoms_move_out_from_slab_middle_A": [{"Pd": -0.18}, {"Zr": -0.18}]}, "ground_state": {"method": "r²SCAN", "program": "dft", "energy_above_hull_meV_per_atom": 0, "magnetic_order": "none"}, "notes_on_the_results": {"notes": ["Another cut of this face gives 1.62 J/m², as the mean of its two sides."]}, "run_times": {"this_property": ["The learned potential PET-OMat, first guess at the structure, which DFT may not use (21 atoms): 9 s on 4 vCPUs (AMD EPYC).", "The learned potential PET-OMat, screening and relaxations of candidate slabs, 3 runs (at most 112 atoms): from 1.7 min (1 face) to 6.7 min (14 faces) on 16 vCPUs (AMD EPYC), summing to 12 min.", "r²SCAN relaxation in a fixed cell, 6 runs (cell with vacuum): from 37 s (21 atoms, 60 k-points, 6 steps) to 4.3 min (105 atoms, 16 k-points, 6 steps) on 16 vCPUs (AMD EPYC), summing to 13 min.", "r²SCAN single point, 11 runs: from 36 s (21 atoms, 135 k-points, cell with vacuum) to 4.8 min (105 atoms, 36 k-points, cell with vacuum) on 16 vCPUs (AMD EPYC), summing to 20 min.", "Together these used 12 vCPU-hours.", "These runs were for 6 cuts of its faces together."]}}